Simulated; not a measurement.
{"formula": "LaMgZnGa2", "space_group": "I-4m2", "property": "optical response and colour of a metal", "method": {"name": "r²SCAN", "program": "dft", "known_error": "In our tests on 21 metals, its reflectance near 633 nm missed the measured one by 4 percentage points in the median, but by 19 to 28 in copper, TiN and AuAl₂, and in an earlier test by 38 in VN."}, "notes": ["The spectrum is that of independent particles, without local fields or spin–orbit coupling. The free electrons' damping isn't calculated, but taken as 0.1 eV. The transitions between bands are smeared by 0.1 eV, and their lifetimes, which would smooth peaks and dips, are left out.", "A reflectance is a flat surface's at normal incidence, and the colour is that of its mirror reflection in daylight. They and ε are means over polarisations. The film is free-standing and has that mean ε, and the sunlight is AM1.5G. The sphere is far smaller than the wavelength, and a value for a range is a mean over photon energy.", "r²SCAN misplaces the f levels of La, so the transitions from or to them are unreliable.", "The lowest plasmon is taken as the first energy at which ε₁ rises through zero with an ε₂ under 2, or under 5 if that zero is sharp. The strongest peak of energy loss can lie far higher. Over 8 eV ε₁ often grazes zero, so the plasmon can be many eV wide, and another zero could have counted. Its energy hasn't been tested against measurement."], "structure": {"cell": {"a": 4.334, "c": 11.191}, "sites": [["La", "2a", 0, 0, 0], ["Mg", "2c", 0, 0.5, 0.25], ["Zn", "2d", 0, 0.5, 0.75], ["Ga", "4e", 0, 0, 0.3889]], "relaxed_in": "r²SCAN", "starting_structure": "a calculated one from the Alexandria database"}, "values": {"unscreened_plasma_energy_of_free_electrons_eV": 4.06, "least_unscreened_plasma_energy_over_polarisations_eV": 3.4, "polarisation_of_plasmon_and_onset": "across c", "lowest_plasmon_eV": 13.09, "interband_onset_eV": null, "reflectance_percent": {"450 nm": 56, "550 nm": 53, "633 nm": 55, "650 nm": 55}, "permittivity_at_633_nm": {"ε1": 0.06, "ε2": 22}, "interband_ε2": {"0.5 eV": 46, "0.75 eV": 38, "1 eV": 38, "1.25 eV": 34, "1.5 eV": 25, "2 eV": 21, "3 eV": 16, "5 eV": 7.1}, "colour_CIELAB": {"L*": 78, "a*": 2, "b*": -1, "C*": 2}, "sunlight_absorbed_by_an_opaque_piece_percent": 42, "daylight_through_a_10_nm_film_percent": 22, "width_of_hyperbolic_range_eV": 0.0, "absorption_of_a_small_sphere_in_water_um2_per_um3": {"400 to 700 nm": 14, "700 to 1350 nm": 5.1}, "mean_interband_ε2_from_800_to_2500_nm": 35}, "ground_state": {"method": "r²SCAN", "program": "dft", "energy_above_hull_meV_per_atom": 7, "magnetic_order": "none"}, "notes_on_the_results": {"notes": ["The free electrons' plasma energy is 4.06 eV (4.4 across c and 3.4 along c). The plasmon is given for light polarised across c, where the crystal conducts best. That polarisation's ε₁ first rises through zero at 0.67 eV, but with an ε₂ of 36 that is too damped to count as a plasmon. The lowest zero that is sharp, or has little loss, is the plasmon at 13.09 eV.", "Up to 8 eV, the mean ε₂ of the transitions between bands has local peaks of 44 at 0.6 eV and 12 at 4.4 eV. For light polarised across c, the ε₂ of the transitions between bands is already over 1 at 0.3 eV, the lowest energy that is looked at, so no onset is given. A clear window, in which it stays under 1 just above the plasmon, is looked for only where the plasmon lies under 5 eV.", "At 633 nm, by axis, ε is 1.3 + 20i across c and −2.5 + 25i along c. Depending on the polarisation, it reflects 53% across c and 59% along c, a contrast of 6 points.", "Between 0.5 and 5 eV, a small sphere of it in water absorbs with its most prominent peak at 4.00 eV, where its cross-section for each volume is 51 μm² per μm³ and ε is −2.7 + 8.2i for the polarisation that absorbs most. By 5 eV that cross-section has risen further, to 70. The sphere's plasmon needs ε₁ near −3.5 and a small ε₂.", "From 1.40 eV to 2.55 eV, ε₁ is negative for one polarisation and positive for another, and that is the widest of several such stretches. But to count as hyperbolic it has to be larger in size than ε₂ in both, and no such range is 0.05 eV wide. Within that stretch it comes nearest at 2.36 eV, where ε is 2.1 + 19i across c and −4.0 + 19i along c."]}, "run_times": {"this_property": ["r²SCAN single point with independent-particle optics (5 atoms, 576 k-points, 73 bands, k·p interpolation between the k-points): 43 s on 4 vCPUs (AMD EPYC)."]}}